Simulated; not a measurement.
{"formula": "AgVF5", "space_group": "C2/c", "property": "altermagnetism and spin splitting", "method": {"name": "r²SCAN+U (U = 1 eV on V)", "program": "dft", "known_error": "Its classing of a given order agreed with a second analysis for all 137 antiferromagnets in our tests, and r²SCAN overstated the largest splitting by 40% in the one metal that we set against photoemission (Yang et al., arXiv:2405.12575)."}, "notes": ["These values belong to the calculated collinear order, which may well not be the real one, and another order would have others.", "In the calculated order, spins are opposed in all of the V–V pairs at 3.83 Å and in none at 5.51 Å. The real crystal's pattern can be another.", "A mean splitting is over a k-mesh with points where symmetry allows no splitting, which in our tests made it typically 5% too low, and can hide most of a small one.", "The remaining notes are on the crystal's structure and ground state.", "In our tests on five chlorides and bromides, the gap in r²SCAN with a U was up to 1.5 eV too narrow. We have tested no fluoride, whose gap may be several eV too narrow.", "r²SCAN+U can choose the wrong magnetic order, or give one to a crystal that really has none.", "A U can give moments to a compound with one d electron that really has none, as it does the metal SrVO₃, and VO₂, whose ions really pair."], "caution": "Some of these results are doubtful; see the notes after them.", "structure": {"cell": {"a": 8.879, "b": 6.523, "c": 7.658, "beta": 112.26}, "sites": [["Ag", "4e", 0, 0.5201, 0.25], ["V", "4a", 0, 0, 0], ["F", "4e", 0, 0.9609, 0.25], ["F", "8f", 0.0529, 0.2764, 0.5018], ["F", "8f", 0.2089, 0.0678, 0.0999]], "relaxed_in": "r²SCAN+U (U = 1 eV on V)", "starting_structure": "a calculated one from the Open Quantum Materials Database"}, "values": {"is_altermagnet": true, "largest_spin_moment_within_a_sphere_μB": 0.77, "wave_type": "d", "mean_splitting_in_the_top_1_eV_of_filled_states_eV": 0.01, "mean_splitting_in_the_bottom_1_eV_of_empty_states_eV": 0.006, "largest_splitting_in_those_filled_states_eV": 0.071, "is_clearly_below_other_sorts_of_order": false, "best_other_order_less_best_altermagnet_meV_per_magnetic_atom": -0.2}, "ground_state": {"method": "r²SCAN+U", "program": "dft", "energy_above_hull_meV_per_atom": 0, "magnetic_order": "antiferromagnetic", "kind_of_order_is_decided_in_this_method": false}, "notes_on_the_results": {"notes": ["It is an altermagnet, of d-wave type. No translation or inversion takes one spin's atoms to the other's, but a twofold rotation does. So the two spins' bands are split, with a sign that changes across two surfaces through Γ. Of the orders that were searched, the best that isn't an altermagnet lies within 1 meV per V of it, which is too close to rank. That compares the best order of each sort on the structure and k-points of the search's rougher runs, and so leaves out what each gains by relaxing. An order that alternates from cell to cell is no altermagnet. For each of the 5 distinct ways to double the cell, the one that is most like this order was also run, with no atom moved from this order's own relaxed structure. The lowest of those, which alternates across the (110) planes, lies within 1 meV per V of it, which is too close to rank. The energy that is given for the best other order counts the lowest of the doubled cells too.", "The splittings leave out spin–orbit coupling, and are between each band and the same band of the other spin at its k-point. The largest splitting found in the top 1 eV of the filled states is 0.071 eV, between −0.49 and −0.42 eV from the valence top, at a point near k = (0, 0.29, 0.29). Bands are paired in order of energy, which understates a splitting where they cross. Here k is in the reciprocal axes of the conventional cell.", "The remaining notes are on the crystal's structure and ground state.", "The magnetic order is undecided, since the lowest states are too close to rank with confidence.", "The gap depends on the order: in r²SCAN+U and on the same k-points, another state, with a net moment of 1.0 μB per formula unit, has a gap that is 0.19 eV narrower."]}, "run_times": {"this_property": ["r²SCAN+U single point, 6 runs (spin-polarised): from 17 s (14 atoms, 128 k-points) to 64 s (28 atoms, 64 k-points) on 16 vCPUs (AMD EPYC), summing to 3.5 min."]}}